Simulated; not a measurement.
{"property": "XPS core-level shifts at a defect", "host": "monoclinic HfO₂", "formula": "HfO2", "space_group": "P2_1/c", "defect": "Mg on a site of Hf next to Ta on a site of Hf", "symbol": "Mg_Hf–Ta_Hf(-1)", "charge": -1, "series": ["Core-level shifts of Mg in monoclinic HfO₂", "Core-level shifts of Ta in monoclinic HfO₂", "Core-level shifts of the host's atoms around a guest on a site of Hf next to Ta on a site of Hf in monoclinic HfO₂"], "method": "Every value is calculated by DFT, and not measured, in the plane-wave PAW program VASP 6.6.1. The cell has 144 sites, on a lattice from r²SCAN in our DFT code, with one mean-value k-point, a cutoff of 410 eV and the PAW files Hf_sv_GW, Mg_GW, O and Ta_pv. The start is the lowest state of this charge in an earlier search of many sites, shapes and spins, in r²SCAN and HSE06. Its relaxation is in the meta-GGA r²SCAN, as a closed shell. That state's bonds, charges and core levels are used to choose at most three atoms, within 5.5 Å of the defect. On that structure, r²SCAN, the screened hybrid HSE06 and the GGA PBEsol give each one's binding energy as the difference of two total energies (ΔSCF), without and with a whole core hole. Its electron leaves the cell, the valence electrons relax, and the atoms and the other core electrons are held. The hole has no spin, and there is no spin–orbit coupling. Such an energy holds a constant of the PAW file, so only its shift is given, from a reference in the same supercell. Our own code aligns each cell with the perfect one by its far atoms' core levels, and takes out the potential of a charged defect's images, as Kumagai and Oba's point charges (Phys. Rev. B 89, 195205) in the crystal's calculated static permittivity. Bader charges are from critic2, with the smooth valence density summed in the whole density's basins, so they can differ from all-electron ones. The warm-ups start from neutral atoms' density, which in a charged cell draws a harmless warning from VASP's mixer (BRMIX).", "definitions": "A positive shift is to a higher binding energy. It's that between two peaks of one sample, with one Fermi level, in the limit of few defects. A defect that moves the Fermi level also moves all the peaks together, which isn't counted. A charged defect's own potential is counted, with no screening by free carriers or by a nearby defect of the other sign. The initial-state part is from the Kohn–Sham core level in the ground state, and the screening part is the rest, which is negative where the electrons screen the hole better than at the reference. The final state is the one that an SCF with a closed shell reached, and there are no satellites, widths or intensities. Few atoms lie beside a dilute defect, so a shift doesn't show that its peak could be seen. A small v is a vacancy.", "lab_check": "This method missed its lab check, whose mark was a mean miss of 25%. On 36 shifts of a host's atom with one or two known bonds changed, r²SCAN's mean miss was 0.63 eV, or 56% of the measured shifts' mean size (59% in HSE06 and 52% in PBEsol). Of the 34 that were measured at 0.3 eV or more, it gave 33 the right sign and 1 almost no shift, but it gave the smaller shift of Si–H in silicon the wrong sign. All are lines of O, C, Si, Ge or As, so no metal's line was checked, and none was measured at a lone defect in a bulk crystal. They are of the same bond at a surface, at an interface or in a film, where its strain, screening and charge differ. Our shift was too large in 13 of the 14 where our defect was charged (mostly O–H), and too small in 15 of the 22 where it was neutral. On 6 shifts between two forms of a guest, mostly in heavily doped or implanted samples, r²SCAN's mean miss was 2.55 eV (89%), with every sign right. Most of that miss is from two shifts in SiO₂ between forms of opposite charge, which it made about 2.5 times too large.", "known_error": "In our tests in r²SCAN, a cell about twice as large moved 35 shifts at 16 charged defects by a mean 0.02 eV (1.5% of their mean size) and at most 0.08, and 12 shifts at 6 neutral ones by a mean 0.04 eV (6%) and at most 0.15, at a deep defect in silicon. A cutoff of 600 eV with harder PAW files for the light elements moved 20 shifts by a mean 0.01 eV (0.7%). Like atoms' core levels in the perfect cells differ by up to 0.04 eV, and mostly by under 0.01, so a shift of under 0.1 eV means little. Searching 61 defects again, with three times the random moves, found a lower state at 7 of their 183 stable charges (4%).", "notes": ["In our test on one pair of gas molecules, the frozen core of this PAW file for Mg made the Mg 2p shift 13% larger than all-electron ΔSCF's in PySCF.", "In our test on one pair of gas molecules, the frozen core of this PAW file for Ta made the Ta 4f shift 16% larger than all-electron ΔSCF's in PySCF."], "lines": [{"line": "Mg 2p", "atom": "Mg1", "which": "the defect's own Mg", "neighbours_in_r²SCAN": "7 O at 2.04 to 2.47 Å", "Bader_charge_in_r²SCAN_e": 1.71, "against": "the line of Mg_Hf(-2) in the same crystal", "shift_eV": {"r²SCAN": 0.33, "HSE06": 0.35, "PBEsol": 0.32}, "agreement_between_methods": "The three methods agree on the sign. They span 0.03 eV, or 9% of their mean size.", "parts_in_r²SCAN_eV": {"initial_state": 0.33, "screening": 0.0}, "alignment_and_images_included_in_r²SCAN_eV": 0.14, "reference_sites_in_r²SCAN": [{"neighbours": "7 O at 2.01 to 2.49 Å", "Bader_charge_e": 1.71}]}, {"line": "Ta 4f", "atom": "Ta2", "which": "the defect's own Ta", "neighbours_in_r²SCAN": "7 O at 1.90 to 2.24 Å", "Bader_charge_in_r²SCAN_e": 2.92, "against": "the line of Ta_Hf(+1) in the same crystal", "shift_eV": {"r²SCAN": -0.58, "HSE06": -0.6, "PBEsol": -0.57}, "agreement_between_methods": "The three methods agree on the sign. They span 0.03 eV, or 5% of their mean size.", "parts_in_r²SCAN_eV": {"initial_state": -0.61, "screening": 0.03}, "alignment_and_images_included_in_r²SCAN_eV": -0.46, "reference_sites_in_r²SCAN": [{"neighbours": "7 O at 1.94 to 2.21 Å", "Bader_charge_e": 2.94}]}, {"line": "O 1s", "atom": "O5", "which": "the O whose bonds the defect changes most, or one of several such, which is on or near a site of its own, 2.0 Å from the nearest part of the defect", "neighbours_in_r²SCAN": "1 Ta at 1.99 Å, 1 Hf at 2.03 Å and 1 Mg at 2.04 Å", "Bader_charge_in_r²SCAN_e": -1.27, "against": "the line of O on the same kind of site in the perfect crystal", "shift_eV": {"r²SCAN": -0.29, "HSE06": -0.3, "PBEsol": -0.29}, "shift_from_the_mean_line_of_all_its_sites_eV": {"r²SCAN": -0.53, "HSE06": -0.56, "PBEsol": -0.53}, "agreement_between_methods": "The three methods agree on the sign. They span 0.01 eV, or 3% of their mean size.", "parts_in_r²SCAN_eV": {"initial_state": -0.25, "screening": -0.04}, "alignment_and_images_included_in_r²SCAN_eV": -0.33, "reference_sites_in_r²SCAN": [{"share": 0.5, "neighbours": "4 Hf at 2.14 to 2.25 Å", "Bader_charge_e": -1.35, "shift_from_the_mean_eV": 0.24}, {"is_this_atom's": true, "share": 0.5, "neighbours": "3 Hf at 2.04 to 2.14 Å", "Bader_charge_e": -1.29, "shift_from_the_mean_eV": -0.24}]}], "structure_in_r²SCAN": {"shape": "One Mg lies on a 7-fold site of Hf, with 7 O at 2.04 to 2.47 Å. One Ta lies on a 7-fold site of Hf, with 7 O at 1.90 to 2.24 Å. Those two atoms are 3.19 Å apart.", "largest_force_eV_per_Å": 0.03, "triplet_above_the_closed_shell_at_this_structure_and_k_point_eV": 4.36, "nearest_and_most_shifted_atoms": {"columns": "atom, x, y and z (Å from the defect's middle), Bader charge (e), and initial-state shift (eV; Hf 4f, Mg 2p, O 1s and Ta 4f) from its own site in the perfect crystal, or for one of the defect's own atoms from its reference", "rows": ["Mg1 -1.175 0.198 -1.057 +1.71 +0.33", "Ta2 1.175 -0.198 1.057 +2.92 -0.61", "O3 -0.370 0.892 0.911 -1.24 -0.01", "O4 0.081 -1.645 1.782 -1.25 +0.36", "O5 0.561 -0.820 -0.726 -1.27 -0.25", "O6 -0.080 1.769 -1.808 -1.32 -0.80", "O7 1.874 1.248 2.449 -1.34 +0.01", "O8 2.810 -1.267 0.155 -1.34 -0.05", "O9 -1.887 -1.217 -2.533 -1.38 -0.67", "O10 -2.766 1.374 -0.071 -1.38 -0.61", "O11 2.296 1.336 -0.103 -1.35 -0.09", "O12 2.338 -1.200 2.690 -1.34 +0.01", "O13 -2.325 -1.339 0.124 -1.35 -0.51", "O14 -2.455 1.371 -2.809 -1.35 -0.73", "Hf15 1.664 -2.326 -1.514 +2.64 -0.18", "Hf16 -3.403 -2.294 -1.526 +2.65 -0.27", "Hf17 -0.804 2.374 -3.660 +2.64 -0.38", "Hf18 -2.993 -0.161 -4.109 +2.64 -0.32"]}, "references": {"Mg_Hf(-2)": "One Mg lies on a 7-fold site of Hf, with 7 O at 2.01 to 2.49 Å.", "Ta_Hf(+1)": "One Ta lies on a 7-fold site of Hf, with 7 O at 1.94 to 2.21 Å."}, "primitive_cell_Å": ["5.1136 0.0000 -0.0068", "0.0000 5.1816 0.0000", "-0.8647 0.0000 5.2237"], "supercell_matrix": [[-1, 2, -1], [1, 2, 1], [2, -1, -1]], "nearest_image_Å": 12.4}, "run_times": ["r²SCAN relaxation in VASP, with core levels and a triplet's single point, 3 runs (144 atoms): 708 to 895 s each on 16 vCPUs (AMD EPYC).", "r²SCAN relaxation of the perfect cell in VASP, with core levels and Bader charges (144 atoms): 341 s on 16 vCPUs (AMD EPYC).", "r²SCAN single point in VASP, and its Bader charges in critic2, 4 runs (144 atoms): 268 to 359 s each on 16 vCPUs (AMD EPYC, Intel Xeon).", "r²SCAN single points without a core hole and with each, in VASP, from a semilocal warm-up, 4 runs (144 atoms): 500 to 3,092 s each on 16 vCPUs (AMD EPYC).", "HSE06 single point without a core hole, in VASP, from a semilocal warm-up, 4 runs (144 atoms): 1,096 to 2,285 s each on 16 vCPUs (AMD EPYC, Intel Xeon).", "HSE06 single point with a core hole, in VASP, from a semilocal warm-up, 7 runs (144 atoms): 1,254 to 2,900 s each on 16 vCPUs (AMD EPYC, Intel Xeon).", "PBEsol single points without a core hole and with each, in VASP, from a semilocal warm-up, 4 runs (144 atoms): 219 to 549 s each on 16 vCPUs (AMD EPYC, Intel Xeon).", "PBEsol single point without a core hole, in VASP, from a semilocal warm-up (144 atoms): 222 s on 16 vCPUs (AMD EPYC)."]}